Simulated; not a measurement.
{"property": "binding energies and charge levels of a defect pair", "host": "4H-SiC", "formula": "SiC", "space_group": "P6_3mc", "defect": "P on a site of C next to S on a site of C", "symbol": "P_C–S_C", "method": "The defects' values and the gaps are calculated by DFT, and not measured. The main ones are the hybrid HSE06's, with r²SCAN's beside them where those were obtained. The program is the DFT code, a plane-wave PAW code, at 420 eV, with one mean-value k-point in each supercell. In every functional the cell is held at r²SCAN's lattice, and the host's sites and the distances between them are r²SCAN's. At each charge r²SCAN relaxed many starts in the small cell (sites, bonds made or broken, spins and random moves), and the best of those in the main cell. HSE06 then relaxed the best few at the charges that might be stable, with further starts where a carrier might settle on one atom. In the main cell the lowest states' energies add r²SCAN's change from that k-point to a 2×2×2 mesh. Charged cells have Kumagai and Oba's correction (Phys. Rev. B 89, 195205), by our own code, with the static permittivity. Band edges are the perfect crystal's in the same functional, a hybrid's from a coarse mesh plus r²SCAN's change to a fine one, and they aren't shifted to the measured gap. As a check of the size, r²SCAN's lowest structures were relaxed again in the large cell. There is no spin–orbit coupling, dispersion term or vibrational energy. Each run's spin is collinear and fixed. Open shells with no net spin were tried only on dangling bonds in a covalent crystal, or where some moments had turned over by themselves. Holes on separate anions were mostly tried only with parallel spins, so their net spin is undecided.", "known_error": "Against 60 measured levels of pairs, most of them in Si and none a deep one in an oxide, this method's HSE06 missed by 0.09 eV on average and by at most 0.42, so close levels or spins may be in the wrong order, and 14 of the 60 came out metastable or at or beyond a band's edge. Against 18 measured binding energies HSE06 missed by 0.21 eV on average and by at most 0.74, nearly always binding too strongly. Other functionals' values weren't checked against measurements. Levels in wide-gap oxides and nitrides are probably less sure, since they move with the share of exact exchange. The large cell moved about 95% of r²SCAN's levels and bindings by 0.09 eV or less, though it tends to move a layered host's further. Searching 61 defects again, with three times the random moves, found a lower state in HSE06 for 5 of them, by 0.2 to 0.5 eV, and at 7 of 183 stable charges.", "definitions": "The two parts are nearest neighbours of their kinds of site, and an interstitial lies beside its partner or on an atom beside it. A binding energy is the separate parts' energy less the pair's, so it's positive where they attract. At a fixed charge the parts share it in the cheapest way that their counted states allow, which may leave a hole (h⁺) or an electron (e⁻) to the crystal. At a given Fermi level each has its own stable charge, and electrons come and go at that level. A neutral defect is the lowest of its neutral state and its charged ones with their carriers given to the crystal, at the band's edge or self-trapped. Each charge has the lowest sites, shape and spin that were found for it, so a level may join states on unlike sites. Levels are thermodynamic. Stable charges, structures and unlabelled values are HSE06's. A level at or just beyond an edge is of a localised state, and may lie inside the real gap, above all where HSE06's is too narrow. Another functional's values are for the same charges, from its own valence band, and may lie outside its own gap. They're left out where no such state was obtained in it, or its lowest isn't counted. A state isn't counted if a carrier has over 30% of its weight spread on the far half of the atoms, so shallow, hydrogen-like levels are missing, and such a donor or acceptor shows as charged across the gap. Nor is one in which the host breaks down at an extreme charge, by joining its anions with more holes than the parts bring or by further atoms leaving their sites, though most that have a milder charge's shape do count, as do most pairs with v_O at +2. Such states weren't searched in full. A state's energy is its cell's less the perfect cell's, with its electrons exchanged at the valence band's top and no reservoir for its atoms. Its nearest atoms are in Å from its middle. An atom's moment is the spin in its share of the cell, which can be a neighbour's dangling bond's. A small v is a vacancy.", "notes_with_values_in_HSE06_unless_they_name_another_method": [], "band_gap_eV": {"HSE06": 3.14, "r2SCAN": 2.6}, "binding_energies": {"at_fixed_charge": [{"reaction": "P_C(+1) + S_C(+2) → P_C–S_C(+3)", "binding_eV": {"HSE06": -0.92, "r2SCAN": -0.93, "r2SCAN_in_the_large_cell": -0.89}}, {"reaction": "P_C(+1) + S_C(+1) → P_C–S_C(+2)", "binding_eV": {"HSE06": -0.51, "r2SCAN": -0.52, "r2SCAN_in_the_large_cell": -0.5}}, {"reaction": "P_C(+1) + S_C(0) → P_C–S_C(+1)", "binding_eV": {"HSE06": -0.13, "r2SCAN": -0.15, "r2SCAN_in_the_large_cell": -0.12}}, {"reaction": "P_C(+1) + S_C(0) + e⁻ → P_C–S_C(0)", "binding_eV": {"HSE06": -0.05}}], "by_fermi_level_in_HSE06": [{"fermi_level": "the valence band's top", "reaction": "P_C(+1) + S_C(+2) → P_C–S_C(+3)", "binding_eV": {"HSE06": -0.92}}, {"fermi_level": "mid-gap", "reaction": "P_C(+1) + S_C(+2) → P_C–S_C(+3)", "binding_eV": {"HSE06": -0.92}}, {"fermi_level": "the conduction band's bottom", "reaction": "P_C(+1) + S_C(0) + e⁻ → P_C–S_C(0)", "binding_eV": {"HSE06": -0.05}}], "between_neutral_defects_in_HSE06": {"binding_eV": {"HSE06": -0.05}, "with_their_carriers_in_the_crystal": ["P_C(+1)"]}}, "stable_charges_in_HSE06": [3, 2, 1, 0], "charge_transition_levels": [{"transition": "(+3/+2)", "above_valence_band_eV": {"HSE06": 2.16, "r2SCAN": 1.67, "r2SCAN_in_the_large_cell": 1.68}, "below_conduction_band_in_HSE06_eV": 0.98}, {"transition": "(+2/+1)", "above_valence_band_eV": {"HSE06": 2.39, "r2SCAN": 1.98, "r2SCAN_in_the_large_cell": 1.96}, "below_conduction_band_in_HSE06_eV": 0.75}, {"transition": "(+1/0)", "above_valence_band_eV": {"HSE06": 3.06, "r2SCAN": 2.57, "r2SCAN_in_the_large_cell": 2.51}, "below_conduction_band_in_HSE06_eV": 0.08}], "levels_at_or_just_beyond_an_edge_in_HSE06": [{"transition": "(0/-1)", "above_valence_band_eV": {"HSE06": 3.24, "r2SCAN": 2.79, "r2SCAN_in_the_large_cell": 2.82}, "below_conduction_band_in_HSE06_eV": -0.1}], "parts_alone": {"P_C": {"stable_charges_in_HSE06": [1], "charge_transition_levels": []}, "S_C": {"stable_charges_in_HSE06": [2, 1, 0], "charge_transition_levels": [{"transition": "(+2/+1)", "above_valence_band_eV": {"HSE06": 2.57, "r2SCAN": 2.08, "r2SCAN_in_the_large_cell": 2.08}, "below_conduction_band_in_HSE06_eV": 0.57}, {"transition": "(+1/0)", "above_valence_band_eV": {"HSE06": 2.77, "r2SCAN": 2.35, "r2SCAN_in_the_large_cell": 2.34}, "below_conduction_band_in_HSE06_eV": 0.37}]}}, "states": [{"method": "HSE06, with r²SCAN's change to the finer mesh in its energy", "charge": 3, "stable_for_fermi_levels_eV": [0.0, 2.16], "net_spin_μB": 0, "structure": "One P lies on a 4-fold site of C, with 4 Si at 2.14 to 2.15 Å. One S lies on a 4-fold site of C, with 4 Si at 2.16 to 2.20 Å. Those two atoms are 3.18 Å apart.", "energy_eV": {"HSE06": -1156.86}, "of_which_Kumagai_Oba_correction_eV": 1.855, "nearest_atoms": ["P 0.78 0.45 1.31", "S -0.78 -0.45 -1.31", "Si 1.04 0.60 -0.81", "Si 0.78 2.49 2.00", "Si 2.55 -0.56 2.01", "Si -0.99 -0.57 1.98", "Si -2.55 0.58 -0.52", "Si -0.77 -2.50 -0.52", "Si -0.76 -0.44 -3.51"], "next_state_found": {"method": "HSE06, with r²SCAN's change to the finer mesh in its energy", "higher_by_eV": {"HSE06": 0.04}, "net_spin_μB": 0, "structure": "One P lies on a 4-fold site of C, with 4 Si at 2.12 to 2.16 Å. One S lies on a 4-fold site of C, with 4 Si at 2.17 to 2.20 Å. Those two atoms are 3.17 Å apart."}}, {"method": "HSE06, with r²SCAN's change to the finer mesh in its energy", "charge": 2, "stable_for_fermi_levels_eV": [2.16, 2.39], "net_spin_μB": 1, "structure": "One P lies on a 4-fold site of C, with 4 Si at 2.10 to 2.15 Å. One S lies on a 4-fold site of C, with 4 Si at 2.18 to 2.31 Å. Those two atoms are 3.12 Å apart. Its largest moments, in μB, are 0.27 on Si.", "energy_eV": {"HSE06": -1154.7}, "of_which_Kumagai_Oba_correction_eV": 0.929, "nearest_atoms": ["P 0.75 0.43 1.30", "S -0.75 -0.43 -1.30", "Si 1.19 0.69 -0.74", "Si 2.52 -0.58 1.99", "Si 0.76 2.46 1.99", "Si -1.02 -0.59 1.98", "Si -0.79 -0.45 -3.48", "Si -2.55 0.55 -0.55", "Si -0.79 -2.48 -0.55"], "next_state_found": {"method": "HSE06, with r²SCAN's change to the finer mesh in its energy", "higher_by_eV": {"HSE06": 0.12}, "net_spin_μB": 1, "structure": "One P lies on a 4-fold site of C, with 4 Si at 2.12 to 2.17 Å. One S lies on a 4-fold site of C, with 4 Si at 2.15 to 2.35 Å. Those two atoms are 3.14 Å apart. Its largest moments, in μB, are 0.26 on Si."}}, {"method": "HSE06, with r²SCAN's change to the finer mesh in its energy", "charge": 1, "stable_for_fermi_levels_eV": [2.39, 3.06], "net_spin_μB": 0, "structure": "One P lies on a 4-fold site of C, with 4 Si at 2.09 to 2.14 Å. One S lies on a 4-fold site of C, with 4 Si at 2.16 to 2.54 Å. Those two atoms are 3.07 Å apart. Of the host's other atoms, these have drawn together: Si–Si from 3.08 to 2.45 Å and Si–Si from 3.08 to 2.45 Å.", "energy_eV": {"HSE06": -1152.306}, "of_which_Kumagai_Oba_correction_eV": 0.311, "nearest_atoms": ["P 0.74 0.42 1.28", "S -0.74 -0.42 -1.28", "Si 1.40 0.81 -0.66", "Si -1.02 -0.59 1.98", "Si 2.50 -0.57 1.99", "Si 0.76 2.45 1.98", "Si -2.54 0.53 -0.56", "Si -0.80 -0.46 -3.44", "Si -0.80 -2.46 -0.56"], "next_state_found": {"method": "HSE06, with r²SCAN's change to the finer mesh in its energy", "higher_by_eV": {"HSE06": 0.06}, "net_spin_μB": 0, "structure": "One P lies on a 4-fold site of C, with 4 Si at 2.13 to 2.16 Å. One S lies on a 4-fold site of C, with 4 Si at 2.14 to 2.53 Å. Those two atoms are 3.14 Å apart. Of the host's other atoms, these have drawn together: Si–Si from 3.08 to 2.49 Å, Si–Si from 3.08 to 2.51 Å and Si–Si from 3.08 to 2.53 Å."}}, {"method": "HSE06, with r²SCAN's change to the finer mesh in its energy", "charge": 0, "stable_for_fermi_levels_eV": [3.06, 3.14], "net_spin_μB": 1, "structure": "One P lies on a 4-fold site of C, with 4 Si at 2.10 to 2.20 Å. One S lies on a 4-fold site of C, with 4 Si at 2.16 to 2.54 Å. Those two atoms are 3.06 Å apart. Of the host's other atoms, these have drawn together: Si–Si from 3.08 to 2.45 Å and Si–Si from 3.08 to 2.45 Å. Its largest moments, in μB, are 0.17 on Si.", "energy_eV": {"HSE06": -1149.248}, "of_which_Kumagai_Oba_correction_eV": 0, "nearest_atoms": ["P 0.71 0.40 1.29", "S -0.71 -0.40 -1.29", "Si 1.42 0.82 -0.64", "Si 2.52 -0.54 1.97", "Si 0.79 2.45 1.97", "Si -0.77 -0.43 -3.45", "Si -2.51 0.57 -0.57", "Si -0.76 -2.45 -0.57", "Si -1.09 -0.63 2.01"], "next_state_found": {"method": "HSE06, with r²SCAN's change to the finer mesh in its energy", "higher_by_eV": {"HSE06": 0.06}, "net_spin_μB": 1, "structure": "One S lies on a 4-fold site of C, with 4 Si at 2.14 to 2.55 Å. One P lies on a 4-fold site of C, with 4 Si at 2.10 to 2.14 Å. Those two atoms are 3.03 Å apart. Of the host's other atoms, these have drawn together: Si–Si from 3.08 to 2.45 Å and Si–Si from 3.08 to 2.46 Å. Its largest moments, in μB, are 0.19 on Si."}}, {"method": "HSE06, with r²SCAN's change to the finer mesh in its energy", "charge": -1, "stable_for_fermi_levels_eV": null, "net_spin_μB": 0, "structure": "One P lies on a 4-fold site of C, with 4 Si at 2.14 to 2.15 Å. One S lies on a 4-fold site of C, with 4 Si at 2.10 to 2.48 Å. Those two atoms are 3.17 Å apart. Of the host's other atoms, these have drawn together: Si–Si from 3.08 to 2.53 Å, Si–Si from 3.08 to 2.53 Å, Si–Si from 3.08 to 2.53 Å, Si–Si from 3.08 to 2.54 Å and Si–Si from 3.08 to 2.54 Å, and 1 more pairs.", "energy_eV": {"HSE06": -1146.01}, "of_which_Kumagai_Oba_correction_eV": -0.067}, {"method": "HSE06, with r²SCAN's change to the finer mesh in its energy", "charge": -2, "stable_for_fermi_levels_eV": null, "net_spin_μB": 1, "structure": "One P lies on a 4-fold site of C, with 4 Si at 2.14 to 2.33 Å. One S lies on a 4-fold site of C, with 4 Si at 2.13 to 2.45 Å. Those two atoms are 3.01 Å apart. Of the host's other atoms, these have drawn together: Si–Si from 3.08 to 2.51 Å, Si–Si from 3.08 to 2.56 Å, Si–Si from 3.08 to 2.54 Å, Si–Si from 3.08 to 2.51 Å and Si–Si from 3.08 to 2.50 Å. Its largest moments, in μB, are 0.19 on Si.", "energy_eV": {"HSE06": -1142.312}, "of_which_Kumagai_Oba_correction_eV": 0.215}], "search": {"charges_tried": [-3, -2, -1, 0, 1, 2, 3, 4, 5], "r2SCAN_relaxations_in_the_small_cell": 459, "r2SCAN_relaxations_in_the_main_cell": 51, "HSE06_relaxations": 24}, "host_crystal": {"lattice": "relaxed in r²SCAN", "primitive_cell_Å": ["3.0775 0.0000 0.0000", "-1.5388 2.6652 0.0000", "0.0000 0.0000 10.0765"], "atoms_Å": ["Si 0.0000 0.0000 10.0762", "Si 0.0000 0.0000 5.0380", "Si 0.0000 1.7768 2.5194", "Si 1.5388 0.8884 7.5577", "C 0.0000 0.0000 1.8885", "C 0.0000 0.0000 6.9268", "C 0.0000 1.7768 4.4143", "C 1.5388 0.8884 9.4526"], "static_permittivity_in_r2SCAN_xx_yy_zz": [9.7, 9.7, 10.4], "supercells": {"small": {"atoms": 96, "nearest_image_Å": 10.7}, "main": {"atoms": 160, "nearest_image_Å": 12.3, "matrix": [[0, 4, 0], [2, -1, -1], [-5, -2, 0]], "k_point": [0.188, 0.145, 0.25]}, "large": {"atoms": 320, "nearest_image_Å": 15.9}}}, "run_times": ["search of many r²SCAN relaxations, four at a time, in the small cell, 13 runs (96 atoms): 347 to 1,063 s each on 16 vCPUs (AMD EPYC).", "r²SCAN relaxation, in the main cell, 52 runs: 28 to 141 s each on 8 vCPUs (AMD EPYC, Intel Xeon).", "HSE06 band edges, in the primitive cell (8 atoms): 8 s on 32 vCPUs (AMD EPYC).", "r²SCAN band edges, in the primitive cell, 2 runs (8 atoms): 6 to 10 s each on 32 vCPUs (AMD EPYC).", "HSE06 relaxation, in the main cell, 25 runs: 5 to 11 s each on one H100.", "r²SCAN single point, in the main cell on 2×2×2 k-points, 34 runs: 29 to 92 s each on 16 vCPUs (AMD EPYC, Intel Xeon).", "r²SCAN single point, in the main cell, 16 runs: 17 to 46 s each on 8 vCPUs (AMD EPYC).", "r²SCAN relaxation, in the large cell: 31 s on 32 vCPUs (AMD EPYC).", "r²SCAN relaxation, in the large cell, 5 runs: 4 to 7 s each on one H100."]}